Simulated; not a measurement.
{"formula": "CaAlF5", "space_group": "C2/c", "property": "electric field gradients and quadrupole couplings", "method": {"name": "r²SCAN", "program": "dft", "known_error": "In our tests on 74 crystals, 83 quadrupole couplings of various elements lay typically 10% from the measured ones, and within 25% four times in five, though small ones can be far off."}, "notes": ["The gradients are for atoms at rest. Vzz is the tensor's principal value of largest size. A coupling is the size of eQVzz/h, for the isotope's tabulated quadrupole moment Q (Stone, IAEA, INDC(NDS)-0833, 2021). A site's number counts its element's sites in the structure's order.", "The remaining notes are on the crystal's structure and ground state.", "The gap of a halide in r²SCAN is typically 25 to 35% too narrow, by our tests."], "caution": "Some of these results are doubtful; see the notes after them.", "structure": {"cell": {"a": 8.721, "b": 6.31, "c": 7.324, "beta": 114.95}, "sites": [["Ca", "4e", 0, 0.4552, 0.25], ["Al", "4a", 0, 0, 0], ["F", "4e", 0, 0.0601, 0.25], ["F", "8f", 0.0125, 0.2836, 0.9725], ["F", "8f", 0.2219, 0.019, 0.6139]], "relaxed_in": "r²SCAN", "starting_structure": "a measured one from the Crystallography Open Database"}, "values": {"sites": {"Ca": {"Vzz_1e21_V_per_m2": -2.23, "asymmetry": 0.73, "isotope": "43Ca", "quadrupole_coupling_size_MHz": 2.2, "highest_NQR_line_MHz": 0.445}, "Al": {"Vzz_1e21_V_per_m2": 2.37, "asymmetry": 0.9, "Vzz_axis": "towards a neighbouring F", "isotope": "27Al", "quadrupole_coupling_size_MHz": 8.41, "highest_NQR_line_MHz": 2.26}, "F1": {"Vzz_1e21_V_per_m2": 9.84, "asymmetry": 0.55}, "F2": {"Vzz_1e21_V_per_m2": 6.48, "asymmetry": 0.73}, "F3": {"Vzz_1e21_V_per_m2": 7.92, "asymmetry": 0.09}}}, "ground_state": {"method": "r²SCAN", "program": "dft", "energy_above_hull_meV_per_atom": 5, "magnetic_order": "none"}, "notes_on_the_results": {"notes": ["By Löwdin's projections, Al's p orbital along the axis of Vzz holds 0.35 electrons, and the two across it 0.36 each on average. These counts move charge from anions to cations, so they compare only between sites with like neighbours, and to about 0.03 electron. So small an imbalance says little about the gradient.", "Where the asymmetry is near 1, Vzz's sign and axis say little."]}, "run_times": {"this_property": ["r²SCAN single point with electric field gradients (14 atoms, 245 k-points): 4 s on 16 vCPUs (AMD EPYC).", "r²SCAN single point (14 atoms, 245 k-points): 8 s on 16 vCPUs (AMD EPYC).", "Together these used 3.2 vCPU-minutes."]}}